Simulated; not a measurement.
{"material": "amorphous B₀.₆Ta₀.₄O₁.₉ on GaN", "family": "amorphous insulators on GaN and silicon carbide", "design": {"channel": "GaN", "host": "B", "guest": "Ta", "share": 0.4, "nitrogen": 0}, "what": "one periodic stack of amorphous B₀.₆Ta₀.₄O₁.₉ and GaN(0001), with two interfaces", "formula": "Ga120Ta16B24H18N120O85", "method": "Quenched from the melt with the learned potential PET-MAD, and partly relaxed in r²SCAN with the channel's inner planes held. The barriers use this stack's line-up, HSE06 edges for the channel, and dielectric-dependent PBE0 edges for the vibrating glass. The channel is two mirrored halves, whose backs are capped with hydrogen and face each other across a gap.", "check_against_measurements": {"summary": "Barriers for holes were compared with 18 photoemission values from three groups, mostly of simple oxides on GaN. A change of insulator within one group's values was 0.63 eV off, against 1.03 eV for predicting no change, but among the metal oxides alone it was hardly better than predicting no change. Barriers for electrons failed the same check (1.6 eV off, no better than no change), and oxynitrides, the interface's own dipole and the other properties are unchecked.", "properties": {"barrier for holes": {"bar": "missed, with an error in a change of 0.63 eV, where 0.5 was allowed and predicting no change gives 1.03", "least_change_taken_as_resolved": "0.65 eV"}}, "failed": {"barrier for electrons": "an error in a change of 1.63 eV, against a bar of 0.50 and 1.60 for predicting no change"}}, "known_limit": "Against 12 measured cases on GaN and SiC, ten of this method's conduction edges were within about 0.8 eV, as often high as low. MgO's was about 3 eV too low, and that of an oxide of Al and Ti 1.5 eV too high. So a change in the barrier for electrons between insulators was no better than predicting none.", "caveats": ["By our own rule, a cell is partly crystallised if its cations' strongest Bragg peak is over half a perfect crystal's. Glassy ones have 0.15 to 0.4 of it, and some lie between.", "The hybrid's gaps of these glasses can miss those of real films by about 2 eV either way. Silica's is 9.9 eV against a measured 8.9 (Afanas'ev and Stesmans, 2000), and MgO's barriers on GaN are 2.3 eV for holes and 0.1 for electrons, against a measured 1.2 and 2.8 (Supardan and colleagues, 2019)."], "quench_ps": 14.1, "partly_crystallised": false, "strongest_bragg_peak_of_the_cations": 0.185, "barriers_ev": {"electrons": 1.674, "holes": 1.946}, "r2scan_gap_at_one_k_point_ev": 2.392, "largest_force_left_ev_angstrom": 0.119, "structure_from_learned_potential": {"lattice_angstrom": [[9.567, 5.524, 0.0], [-9.567, 5.524, 0.0], [0.0, 0.0, 46.243]], "sites_fractional": [["Ga", 1.0, 0.4994, 0.6055], ["Ga", 0.1671, 0.8319, 0.6083], ["Ga", 0.9993, 0.0006, 0.6038], ["Ga", 0.164, 0.3323, 0.6058], ["Ga", 0.3369, 0.6671, 0.6073], ["Ga", 0.3305, 0.164, 0.6063], ["Ga", 0.4956, 0.4948, 0.6046], ["Ga", 0.6662, 0.8335, 0.6061], ["Ga", 0.4966, 0.9993, 0.6057], ["Ga", 0.6639, 0.3287, 0.6068], ["Ga", 0.817, 0.6569, 0.6098], ["Ga", 0.8324, 0.1634, 0.605], ["N", 0.1678, 0.6659, 0.5937], ["N", 0.3277, 0.9959, 0.5923], ["N", 0.167, 0.1671, 0.5917], ["N", 0.33, 0.4991, 0.5928], ["N", 0.5006, 0.8334, 0.5926], ["N", 0.499, 0.3274, 0.5923], ["N", 0.662, 0.665, 0.5921], ["N", 0.8307, 0.9985, 0.5912], ["N", 0.6649, 0.1641, 0.5925], ["N", 0.8305, 0.5003, 0.594], ["N", 0.9938, 0.8254, 0.5949], ["N", 0.9975, 0.3328, 0.5917], ["Ga", 0.1674, 0.6671, 0.5511], ["Ga", 0.3322, 0.9992, 0.5506], ["Ga", 0.1673, 0.1671, 0.5501], ["Ga", 0.3327, 0.5003, 0.5506], ["Ga", 0.5004, 0.8333, 0.5507], ["Ga", 0.4999, 0.3319, 0.5504], ["Ga", 0.667, 0.667, 0.5505], ["Ga", 0.8325, 0.9997, 0.5498], ["Ga", 0.6663, 0.1664, 0.5505], ["Ga", 0.8326, 0.5007, 0.5512], ["Ga", 0.9991, 0.8311, 0.5516], ["Ga", 0.9998, 0.3332, 0.5501], ["N", 0.0, 0.5, 0.5367], ["N", 0.1667, 0.8333, 0.5367], ["N", 0.0, 0.0, 0.5367], ["N", 0.1667, 0.3333, 0.5367], ["N", 0.3333, 0.6667, 0.5367], ["N", 0.3333, 0.1667, 0.5367], ["N", 0.5, 0.5, 0.5367], ["N", 0.6667, 0.8333, 0.5367], ["N", 0.5, 0.0, 0.5367], ["N", 0.6667, 0.3333, 0.5367], ["N", 0.8333, 0.6667, 0.5367], ["N", 0.8333, 0.1667, 0.5367], ["Ga", 0.0, 0.5, 0.4944], ["Ga", 0.1667, 0.8333, 0.4944], ["Ga", 0.0, 0.0, 0.4944], ["Ga", 0.1667, 0.3333, 0.4944], ["Ga", 0.3333, 0.6667, 0.4944], ["Ga", 0.3333, 0.1667, 0.4944], ["Ga", 0.5, 0.5, 0.4944], ["Ga", 0.6667, 0.8333, 0.4944], ["Ga", 0.5, 0.0, 0.4944], ["Ga", 0.6667, 0.3333, 0.4944], ["Ga", 0.8333, 0.6667, 0.4944], ["Ga", 0.8333, 0.1667, 0.4944], ["N", 0.1667, 0.6667, 0.4806], ["N", 0.3333, 1.0, 0.4806], ["N", 0.1667, 0.1667, 0.4806], ["N", 0.3333, 0.5, 0.4806], ["N", 0.5, 0.8333, 0.4806], ["N", 0.5, 0.3333, 0.4806], ["N", 0.6667, 0.6667, 0.4806], ["N", 0.8333, 1.0, 0.4806], ["N", 0.6667, 0.1667, 0.4806], ["N", 0.8333, 0.5, 0.4806], ["N", 0.0, 0.8333, 0.4806], ["N", 1.0, 0.3333, 0.4806], ["Ga", 0.1667, 0.6667, 0.4383], ["Ga", 0.3333, 1.0, 0.4383], ["Ga", 0.1667, 0.1667, 0.4383], ["Ga", 0.3333, 0.5, 0.4383], ["Ga", 0.5, 0.8333, 0.4383], ["Ga", 0.5, 0.3333, 0.4383], ["Ga", 0.6667, 0.6667, 0.4383], ["Ga", 0.8333, 1.0, 0.4383], ["Ga", 0.6667, 0.1667, 0.4383], ["Ga", 0.8333, 0.5, 0.4383], ["Ga", 0.0, 0.8333, 0.4383], ["Ga", 1.0, 0.3333, 0.4383], ["N", 0.0, 0.5, 0.4244], ["N", 0.1667, 0.8333, 0.4244], ["N", 0.0, 0.0, 0.4244], ["N", 0.1667, 0.3333, 0.4244], ["N", 0.3333, 0.6667, 0.4244], ["N", 0.3333, 0.1667, 0.4244], ["N", 0.5, 0.5, 0.4244], ["N", 0.6667, 0.8333, 0.4244], ["N", 0.5, 0.0, 0.4244], ["N", 0.6667, 0.3333, 0.4244], ["N", 0.8333, 0.6667, 0.4244], ["N", 0.8333, 0.1667, 0.4244], ["Ga", 0.0, 0.5, 0.3821], ["Ga", 0.1667, 0.8333, 0.3821], ["Ga", 0.0, 0.0, 0.3821], ["Ga", 0.1667, 0.3333, 0.3821], ["Ga", 0.3333, 0.6667, 0.3821], ["Ga", 0.3333, 0.1667, 0.3821], ["Ga", 0.5, 0.5, 0.3821], ["Ga", 0.6667, 0.8333, 0.3821], ["Ga", 0.5, 0.0, 0.3821], ["Ga", 0.6667, 0.3333, 0.3821], ["Ga", 0.8333, 0.6667, 0.3821], ["Ga", 0.8333, 0.1667, 0.3821], ["N", 0.1667, 0.6667, 0.3682], ["N", 0.3333, 1.0, 0.3682], ["N", 0.1667, 0.1667, 0.3682], ["N", 0.3333, 0.5, 0.3682], ["N", 0.5, 0.8333, 0.3682], ["N", 0.5, 0.3333, 0.3682], ["N", 0.6667, 0.6667, 0.3682], ["N", 0.8333, 1.0, 0.3682], ["N", 0.6667, 0.1667, 0.3682], ["N", 0.8333, 0.5, 0.3682], ["N", 0.0, 0.8333, 0.3682], ["N", 1.0, 0.3333, 0.3682], ["H", 0.3333, 1.0, 0.3462], ["H", 0.1667, 0.1667, 0.3462], ["H", 0.3333, 0.5, 0.3462], ["H", 0.5, 0.8333, 0.3462], ["H", 0.6667, 0.6667, 0.3462], ["H", 0.6667, 0.1667, 0.3462], ["H", 0.8333, 0.5, 0.3462], ["H", 0.0, 0.8333, 0.3462], ["H", 1.0, 0.3333, 0.3462], ["Ga", 0.0025, 0.499, 0.0012], ["Ga", 0.1663, 0.8271, 0.9999], ["Ga", 0.9999, 0.9951, 0.0013], ["Ga", 0.1719, 0.3337, 0.0036], ["Ga", 0.3314, 0.6635, 0.9999], ["Ga", 0.3359, 0.1664, 0.0015], ["Ga", 0.5033, 0.5037, 0.999], ["Ga", 0.6649, 0.8376, 0.9994], ["Ga", 0.4949, 0.9973, 0.0007], ["Ga", 0.6724, 0.3407, 0.9988], ["Ga", 0.8376, 0.6726, 0.9993], ["Ga", 0.8337, 0.1678, 0.0015], ["N", 0.1669, 0.6629, 0.0153], ["N", 0.33, 0.9965, 0.0145], ["N", 0.1673, 0.1631, 0.0143], ["N", 0.3385, 0.5016, 0.0146], ["N", 0.4968, 0.8317, 0.014], ["N", 0.5043, 0.337, 0.0133], ["N", 0.6703, 0.6729, 0.013], ["N", 0.8338, 0.0017, 0.014], ["N", 0.666, 0.1692, 0.0129], ["N", 0.8372, 0.5051, 0.0136], ["N", 0.0036, 0.8313, 0.0149], ["N", 0.0001, 0.3309, 0.0148], ["Ga", 0.167, 0.6665, 0.0565], ["Ga", 0.3324, 0.9987, 0.0563], ["Ga", 0.1666, 0.1653, 0.0565], ["Ga", 0.3351, 0.5014, 0.0564], ["Ga", 0.4994, 0.8327, 0.056], ["Ga", 0.5012, 0.3345, 0.0557], ["Ga", 0.6676, 0.6679, 0.0554], ["Ga", 0.8332, 0.9999, 0.0561], ["Ga", 0.6664, 0.1674, 0.0557], ["Ga", 0.834, 0.5012, 0.0558], ["Ga", 0.0006, 0.8323, 0.0563], ["Ga", 0.9997, 0.3332, 0.0568], ["N", 0.0, 0.5, 0.07], ["N", 0.1667, 0.8333, 0.07], ["N", 0.0, 0.0, 0.07], ["N", 0.1667, 0.3333, 0.07], ["N", 0.3333, 0.6667, 0.07], ["N", 0.3333, 0.1667, 0.07], ["N", 0.5, 0.5, 0.07], ["N", 0.6667, 0.8333, 0.07], ["N", 0.5, 0.0, 0.07], ["N", 0.6667, 0.3333, 0.07], ["N", 0.8333, 0.6667, 0.07], ["N", 0.8333, 0.1667, 0.07], ["Ga", 0.0, 0.5, 0.1123], ["Ga", 0.1667, 0.8333, 0.1123], ["Ga", 0.0, 0.0, 0.1123], ["Ga", 0.1667, 0.3333, 0.1123], ["Ga", 0.3333, 0.6667, 0.1123], ["Ga", 0.3333, 0.1667, 0.1123], ["Ga", 0.5, 0.5, 0.1123], ["Ga", 0.6667, 0.8333, 0.1123], ["Ga", 0.5, 0.0, 0.1123], ["Ga", 0.6667, 0.3333, 0.1123], ["Ga", 0.8333, 0.6667, 0.1123], ["Ga", 0.8333, 0.1667, 0.1123], ["N", 0.1667, 0.6667, 0.1262], ["N", 0.3333, 1.0, 0.1262], ["N", 0.1667, 0.1667, 0.1262], ["N", 0.3333, 0.5, 0.1262], ["N", 0.5, 0.8333, 0.1262], ["N", 0.5, 0.3333, 0.1262], ["N", 0.6667, 0.6667, 0.1262], ["N", 0.8333, 1.0, 0.1262], ["N", 0.6667, 0.1667, 0.1262], ["N", 0.8333, 0.5, 0.1262], ["N", 0.0, 0.8333, 0.1262], ["N", 1.0, 0.3333, 0.1262], ["Ga", 0.1667, 0.6667, 0.1685], ["Ga", 0.3333, 1.0, 0.1685], ["Ga", 0.1667, 0.1667, 0.1685], ["Ga", 0.3333, 0.5, 0.1685], ["Ga", 0.5, 0.8333, 0.1685], ["Ga", 0.5, 0.3333, 0.1685], ["Ga", 0.6667, 0.6667, 0.1685], ["Ga", 0.8333, 1.0, 0.1685], ["Ga", 0.6667, 0.1667, 0.1685], ["Ga", 0.8333, 0.5, 0.1685], ["Ga", 0.0, 0.8333, 0.1685], ["Ga", 1.0, 0.3333, 0.1685], ["N", 0.0, 0.5, 0.1823], ["N", 0.1667, 0.8333, 0.1823], ["N", 0.0, 0.0, 0.1823], ["N", 0.1667, 0.3333, 0.1823], ["N", 0.3333, 0.6667, 0.1823], ["N", 0.3333, 0.1667, 0.1823], ["N", 0.5, 0.5, 0.1823], ["N", 0.6667, 0.8333, 0.1823], ["N", 0.5, 0.0, 0.1823], ["N", 0.6667, 0.3333, 0.1823], ["N", 0.8333, 0.6667, 0.1823], ["N", 0.8333, 0.1667, 0.1823], ["Ga", 0.0, 0.5, 0.2247], ["Ga", 0.1667, 0.8333, 0.2247], ["Ga", 0.0, 0.0, 0.2247], ["Ga", 0.1667, 0.3333, 0.2247], ["Ga", 0.3333, 0.6667, 0.2247], ["Ga", 0.3333, 0.1667, 0.2247], ["Ga", 0.5, 0.5, 0.2247], ["Ga", 0.6667, 0.8333, 0.2247], ["Ga", 0.5, 0.0, 0.2247], ["Ga", 0.6667, 0.3333, 0.2247], ["Ga", 0.8333, 0.6667, 0.2247], ["Ga", 0.8333, 0.1667, 0.2247], ["N", 0.1667, 0.6667, 0.2385], ["N", 0.3333, 1.0, 0.2385], ["N", 0.1667, 0.1667, 0.2385], ["N", 0.3333, 0.5, 0.2385], ["N", 0.5, 0.8333, 0.2385], ["N", 0.5, 0.3333, 0.2385], ["N", 0.6667, 0.6667, 0.2385], ["N", 0.8333, 1.0, 0.2385], ["N", 0.6667, 0.1667, 0.2385], ["N", 0.8333, 0.5, 0.2385], ["N", 0.0, 0.8333, 0.2385], ["N", 1.0, 0.3333, 0.2385], ["H", 0.3333, 1.0, 0.2606], ["H", 0.1667, 0.1667, 0.2606], ["H", 0.3333, 0.5, 0.2606], ["H", 0.5, 0.8333, 0.2606], ["H", 0.6667, 0.6667, 0.2606], ["H", 0.6667, 0.1667, 0.2606], ["H", 0.8333, 0.5, 0.2606], ["H", 0.0, 0.8333, 0.2606], ["H", 1.0, 0.3333, 0.2606], ["O", 0.5241, 0.3962, 0.8045], ["O", 0.9877, 0.4842, 0.6461], ["O", 0.8878, 0.5825, 0.848], ["O", 0.5774, 0.1083, 0.9155], ["O", 0.7328, 0.6186, 0.6495], ["B", 0.2394, 0.4101, 0.7821], ["O", 0.6366, 0.3854, 0.8578], ["O", 0.986, 0.6225, 0.9188], ["O", 0.1871, 0.8056, 0.6496], ["Ta", 0.7529, 0.8139, 0.8248], ["Ta", 0.7965, 0.5136, 0.929], ["Ta", 0.3829, 0.8382, 0.6701], ["O", 0.6541, 0.8872, 0.9614], ["O", 0.4469, 0.7103, 0.7665], ["B", 0.9194, 0.4444, 0.7303], ["O", 0.0266, 0.6857, 0.6898], ["Ta", 0.6929, 0.4989, 0.8251], ["B", 0.5956, 0.5298, 0.6599], ["B", 0.0059, 0.5988, 0.8523], ["O", 0.137, 0.3116, 0.6447], ["O", 0.4398, 0.107, 0.8429], ["Ta", 0.6746, 0.0346, 0.9384], ["O", 0.2533, 0.9533, 0.9132], ["O", 0.1226, 0.4652, 0.9148], ["O", 0.1115, 0.3815, 0.7718], ["O", 0.0551, 0.5343, 0.7213], ["O", 0.762, 0.379, 0.8988], ["B", 0.9896, 0.2738, 0.7633], ["O", 0.1746, 0.3317, 0.964], ["Ta", 0.8477, 0.3323, 0.6644], ["O", 0.822, 0.9064, 0.8586], ["O", 0.3059, 0.3466, 0.77], ["O", 0.9776, 0.0218, 0.6424], ["O", 0.2962, 0.7407, 0.9043], ["O", 0.0335, 0.1634, 0.8647], ["B", 0.1134, 0.6518, 0.7049], ["O", 0.8586, 0.4913, 0.7496], ["O", 0.3155, 0.136, 0.6447], ["O", 0.0016, 0.8088, 0.7657], ["O", 0.715, 0.3889, 0.9597], ["O", 0.2194, 0.8906, 0.8632], ["O", 0.2113, 0.1615, 0.8364], ["B", 0.9059, 0.8348, 0.947], ["O", 0.8325, 0.7047, 0.805], ["Ta", 0.0395, 0.3226, 0.9404], ["B", 0.3682, 0.3275, 0.8996], ["B", 0.8466, 0.2259, 0.7161], ["O", 0.9111, 0.3005, 0.7434], ["O", 0.539, 0.6218, 0.7317], ["O", 0.8445, 0.1793, 0.6455], ["O", 0.9296, 0.142, 0.7742], ["O", 0.5652, 0.513, 0.6895], ["Ta", 0.3257, 0.7719, 0.8646], ["O", 0.1961, 0.1631, 0.6855], ["O", 0.655, 0.5501, 0.9175], ["O", 0.1693, 0.938, 0.7301], ["Ta", 0.8315, 0.8392, 0.669], ["Ta", 0.9296, 0.0095, 0.8933], ["O", 0.4937, 0.9479, 0.8641], ["O", 0.8334, 0.1852, 0.9583], ["O", 0.0107, 0.1631, 0.9199], ["O", 0.6645, 0.19, 0.8646], ["B", 0.2832, 0.1204, 0.6724], ["O", 0.061, 0.0439, 0.7559], ["O", 0.1249, 0.6127, 0.8563], ["O", 0.8164, 0.3464, 0.7064], ["B", 0.5296, 0.5084, 0.9325], ["Ta", 0.4276, 0.2722, 0.7711], ["B", 0.9642, 0.8165, 0.7941], ["Ta", 0.4126, 0.098, 0.931], ["O", 0.8879, 0.852, 0.9184], ["O", 0.7438, 0.7347, 0.7027], ["O", 0.64, 0.6329, 0.8389], ["O", 0.3239, 0.0473, 0.6911], ["O", 0.5295, 0.5329, 0.9606], ["O", 0.9698, 0.9513, 0.9634], ["O", 0.3685, 0.6967, 0.647], ["B", 0.2838, 0.0542, 0.7195], ["O", 0.4842, 0.4631, 0.6429], ["O", 0.3011, 0.6448, 0.961], ["O", 0.8534, 0.6971, 0.9584], ["O", 0.2953, 0.5049, 0.8039], ["O", 0.6966, 0.8427, 0.6456], ["O", 0.7743, 0.4331, 0.797], ["B", 0.6167, 0.6217, 0.7082], ["O", 0.1613, 0.7848, 0.9614], ["O", 0.6949, 0.3228, 0.6465], ["O", 0.6147, 0.3404, 0.7577], ["O", 0.904, 0.9348, 0.7948], ["B", 0.5403, 0.7344, 0.7448], ["O", 0.253, 0.7332, 0.7013], ["Ta", 0.1678, 0.6507, 0.9368], ["O", 0.752, 0.0006, 0.9062], ["B", 0.1697, 0.2096, 0.8608], ["O", 0.9793, 0.8075, 0.655], ["O", 0.5384, 0.8971, 0.6952], ["O", 0.637, 0.8715, 0.7383], ["B", 0.5347, 0.0835, 0.8568], ["O", 0.4956, 0.0113, 0.9609], ["O", 0.4191, 0.2368, 0.9054], ["B", 0.7494, 0.4202, 0.7678], ["Ta", 0.038, 0.1662, 0.6708], ["O", 0.3172, 0.7988, 0.8169], ["O", 0.3574, 0.1609, 0.9625], ["O", 0.41, 0.4428, 0.9161], ["B", 0.9649, 0.041, 0.7748], ["O", 0.0127, 0.475, 0.9615], ["O", 0.4735, 0.9879, 0.6447], ["O", 0.6087, 0.8379, 0.8113], ["O", 0.0952, 0.9874, 0.8843], ["B", 0.6382, 0.956, 0.7165], ["B", 0.0775, 0.9289, 0.7507], ["B", 0.0657, 0.7653, 0.6656], ["O", 0.3378, 0.1005, 0.7911], ["B", 0.1834, 0.94, 0.8877], ["O", 0.406, 0.6726, 0.8496], ["B", 0.6881, 0.3173, 0.8743], ["Ta", 0.4084, 0.7037, 0.8073], ["O", 0.2726, 0.3013, 0.8786], ["Ta", 0.2523, 0.0237, 0.8273], ["O", 0.361, 0.17, 0.7356], ["O", 0.9567, 0.255, 0.6948], ["O", 0.7305, 0.0956, 0.7169], ["O", 0.0781, 0.8768, 0.8139], ["O", 0.905, 0.9952, 0.6932]]}, "structure_after_r2scan": {"lattice_angstrom": [[9.567, 5.524, 0.0], [-9.567, 5.524, 0.0], [0.0, 0.0, 46.243]], "sites_fractional": [["Ga", 0.0005, 0.5026, 0.6051], ["Ga", 0.1691, 0.8347, 0.6085], ["Ga", 0.0016, 0.0061, 0.6042], ["Ga", 0.166, 0.3364, 0.6053], ["Ga", 0.3388, 0.6697, 0.6072], ["Ga", 0.331, 0.1665, 0.6061], ["Ga", 0.4989, 0.4977, 0.6051], ["Ga", 0.6682, 0.8366, 0.6061], ["Ga", 0.498, 0.0021, 0.6054], ["Ga", 0.6642, 0.332, 0.6065], ["Ga", 0.8194, 0.6614, 0.6097], ["Ga", 0.8344, 0.168, 0.6056], ["N", 0.1698, 0.669, 0.5937], ["N", 0.3286, 0.9986, 0.5923], ["N", 0.1682, 0.1707, 0.5916], ["N", 0.334, 0.5026, 0.5928], ["N", 0.5022, 0.8363, 0.5925], ["N", 0.4991, 0.3298, 0.5922], ["N", 0.6641, 0.6684, 0.5922], ["N", 0.8324, 0.0026, 0.5914], ["N", 0.6666, 0.1673, 0.5926], ["N", 0.831, 0.5035, 0.5936], ["N", 0.9959, 0.8299, 0.5957], ["N", 0.9988, 0.3362, 0.5916], ["Ga", 0.1677, 0.6675, 0.551], ["Ga", 0.3323, 0.9996, 0.5506], ["Ga", 0.1674, 0.1676, 0.55], ["Ga", 0.3335, 0.5007, 0.5506], ["Ga", 0.5007, 0.8337, 0.5506], ["Ga", 0.4999, 0.3324, 0.5504], ["Ga", 0.667, 0.6673, 0.5505], ["Ga", 0.8326, 0.0003, 0.55], ["Ga", 0.6668, 0.1668, 0.5506], ["Ga", 0.8326, 0.501, 0.5511], ["Ga", 0.9991, 0.8317, 0.5518], ["Ga", 0.9997, 0.3334, 0.5501], ["N", 0.0, 0.5, 0.5367], ["N", 0.1667, 0.8333, 0.5367], ["N", 0.0, 0.0, 0.5367], ["N", 0.1667, 0.3333, 0.5367], ["N", 0.3333, 0.6667, 0.5367], ["N", 0.3333, 0.1667, 0.5367], ["N", 0.5, 0.5, 0.5367], ["N", 0.6667, 0.8333, 0.5367], ["N", 0.5, 0.0, 0.5367], ["N", 0.6667, 0.3333, 0.5367], ["N", 0.8333, 0.6667, 0.5367], ["N", 0.8333, 0.1667, 0.5367], ["Ga", 0.0, 0.5, 0.4944], ["Ga", 0.1667, 0.8333, 0.4944], ["Ga", 0.0, 0.0, 0.4944], ["Ga", 0.1667, 0.3333, 0.4944], ["Ga", 0.3333, 0.6667, 0.4944], ["Ga", 0.3333, 0.1667, 0.4944], ["Ga", 0.5, 0.5, 0.4944], ["Ga", 0.6667, 0.8333, 0.4944], ["Ga", 0.5, 0.0, 0.4944], ["Ga", 0.6667, 0.3333, 0.4944], ["Ga", 0.8333, 0.6667, 0.4944], ["Ga", 0.8333, 0.1667, 0.4944], ["N", 0.1667, 0.6667, 0.4806], ["N", 0.3333, 1.0, 0.4806], ["N", 0.1667, 0.1667, 0.4806], ["N", 0.3333, 0.5, 0.4806], ["N", 0.5, 0.8333, 0.4806], ["N", 0.5, 0.3333, 0.4806], ["N", 0.6667, 0.6667, 0.4806], ["N", 0.8333, 1.0, 0.4806], ["N", 0.6667, 0.1667, 0.4806], ["N", 0.8333, 0.5, 0.4806], ["N", 0.0, 0.8333, 0.4806], ["N", 1.0, 0.3333, 0.4806], ["Ga", 0.1667, 0.6667, 0.4383], ["Ga", 0.3333, 1.0, 0.4383], ["Ga", 0.1667, 0.1667, 0.4383], ["Ga", 0.3333, 0.5, 0.4383], ["Ga", 0.5, 0.8333, 0.4383], ["Ga", 0.5, 0.3333, 0.4383], ["Ga", 0.6667, 0.6667, 0.4383], ["Ga", 0.8333, 1.0, 0.4383], ["Ga", 0.6667, 0.1667, 0.4383], ["Ga", 0.8333, 0.5, 0.4383], ["Ga", 0.0, 0.8333, 0.4383], ["Ga", 1.0, 0.3333, 0.4383], ["N", 0.0, 0.5, 0.4244], ["N", 0.1667, 0.8333, 0.4244], ["N", 0.0, 0.0, 0.4244], ["N", 0.1667, 0.3333, 0.4244], ["N", 0.3333, 0.6667, 0.4244], ["N", 0.3333, 0.1667, 0.4244], ["N", 0.5, 0.5, 0.4244], ["N", 0.6667, 0.8333, 0.4244], ["N", 0.5, 0.0, 0.4244], ["N", 0.6667, 0.3333, 0.4244], ["N", 0.8333, 0.6667, 0.4244], ["N", 0.8333, 0.1667, 0.4244], ["Ga", 0.0, 0.5, 0.3821], ["Ga", 0.1667, 0.8333, 0.3821], ["Ga", 0.0, 0.0, 0.3821], ["Ga", 0.1667, 0.3333, 0.3821], ["Ga", 0.3333, 0.6667, 0.3821], ["Ga", 0.3333, 0.1667, 0.3821], ["Ga", 0.5, 0.5, 0.3821], ["Ga", 0.6667, 0.8333, 0.3821], ["Ga", 0.5, 0.0, 0.3821], ["Ga", 0.6667, 0.3333, 0.3821], ["Ga", 0.8333, 0.6667, 0.3821], ["Ga", 0.8333, 0.1667, 0.3821], ["N", 0.1667, 0.6667, 0.3682], ["N", 0.3333, 1.0, 0.3682], ["N", 0.1667, 0.1667, 0.3682], ["N", 0.3333, 0.5, 0.3682], ["N", 0.5, 0.8333, 0.3682], ["N", 0.5, 0.3333, 0.3682], ["N", 0.6667, 0.6667, 0.3682], ["N", 0.8333, 1.0, 0.3682], ["N", 0.6667, 0.1667, 0.3682], ["N", 0.8333, 0.5, 0.3682], ["N", 0.0, 0.8333, 0.3682], ["N", 1.0, 0.3333, 0.3682], ["H", 0.3333, 1.0, 0.3462], ["H", 0.1667, 0.1667, 0.3462], ["H", 0.3333, 0.5, 0.3462], ["H", 0.5, 0.8333, 0.3462], ["H", 0.6667, 0.6667, 0.3462], ["H", 0.6667, 0.1667, 0.3462], ["H", 0.8333, 0.5, 0.3462], ["H", 0.0, 0.8333, 0.3462], ["H", 1.0, 0.3333, 0.3462], ["Ga", 0.002, 0.4978, 0.0012], ["Ga", 0.1658, 0.8261, 0.0002], ["Ga", 0.9998, 0.9937, 0.001], ["Ga", 0.1712, 0.3323, 0.003], ["Ga", 0.3311, 0.6622, 0.0001], ["Ga", 0.3369, 0.1661, 0.0015], ["Ga", 0.5027, 0.5019, 0.9987], ["Ga", 0.6649, 0.8356, 0.9999], ["Ga", 0.4947, 0.9948, 0.0004], ["Ga", 0.6716, 0.3395, 0.9989], ["Ga", 0.8375, 0.6709, 0.0], ["Ga", 0.8337, 0.1662, 0.0015], ["N", 0.1664, 0.6616, 0.0153], ["N", 0.3307, 0.9957, 0.0143], ["N", 0.1675, 0.1622, 0.014], ["N", 0.3377, 0.4996, 0.0144], ["N", 0.4967, 0.8302, 0.0142], ["N", 0.5046, 0.3367, 0.0135], ["N", 0.6693, 0.6704, 0.013], ["N", 0.8345, 0.0007, 0.0141], ["N", 0.6657, 0.1677, 0.0127], ["N", 0.837, 0.5035, 0.0138], ["N", 0.0034, 0.8305, 0.0151], ["N", 0.0003, 0.3301, 0.0147], ["Ga", 0.1669, 0.6663, 0.0565], ["Ga", 0.3325, 0.9987, 0.0562], ["Ga", 0.1666, 0.1654, 0.0563], ["Ga", 0.3349, 0.501, 0.0563], ["Ga", 0.4992, 0.8326, 0.0561], ["Ga", 0.5012, 0.3347, 0.0558], ["Ga", 0.6671, 0.6673, 0.0555], ["Ga", 0.8333, 0.9999, 0.0562], ["Ga", 0.6661, 0.1671, 0.0557], ["Ga", 0.834, 0.501, 0.056], ["Ga", 0.0007, 0.8324, 0.0565], ["Ga", 0.9998, 0.3332, 0.0567], ["N", 0.0, 0.5, 0.07], ["N", 0.1667, 0.8333, 0.07], ["N", 0.0, 0.0, 0.07], ["N", 0.1667, 0.3333, 0.07], ["N", 0.3333, 0.6667, 0.07], ["N", 0.3333, 0.1667, 0.07], ["N", 0.5, 0.5, 0.07], ["N", 0.6667, 0.8333, 0.07], ["N", 0.5, 0.0, 0.07], ["N", 0.6667, 0.3333, 0.07], ["N", 0.8333, 0.6667, 0.07], ["N", 0.8333, 0.1667, 0.07], ["Ga", 0.0, 0.5, 0.1123], ["Ga", 0.1667, 0.8333, 0.1123], ["Ga", 0.0, 0.0, 0.1123], ["Ga", 0.1667, 0.3333, 0.1123], ["Ga", 0.3333, 0.6667, 0.1123], ["Ga", 0.3333, 0.1667, 0.1123], ["Ga", 0.5, 0.5, 0.1123], ["Ga", 0.6667, 0.8333, 0.1123], ["Ga", 0.5, 0.0, 0.1123], ["Ga", 0.6667, 0.3333, 0.1123], ["Ga", 0.8333, 0.6667, 0.1123], ["Ga", 0.8333, 0.1667, 0.1123], ["N", 0.1667, 0.6667, 0.1262], ["N", 0.3333, 1.0, 0.1262], ["N", 0.1667, 0.1667, 0.1262], ["N", 0.3333, 0.5, 0.1262], ["N", 0.5, 0.8333, 0.1262], ["N", 0.5, 0.3333, 0.1262], ["N", 0.6667, 0.6667, 0.1262], ["N", 0.8333, 1.0, 0.1262], ["N", 0.6667, 0.1667, 0.1262], ["N", 0.8333, 0.5, 0.1262], ["N", 0.0, 0.8333, 0.1262], ["N", 1.0, 0.3333, 0.1262], ["Ga", 0.1667, 0.6667, 0.1685], ["Ga", 0.3333, 1.0, 0.1685], ["Ga", 0.1667, 0.1667, 0.1685], ["Ga", 0.3333, 0.5, 0.1685], ["Ga", 0.5, 0.8333, 0.1685], ["Ga", 0.5, 0.3333, 0.1685], ["Ga", 0.6667, 0.6667, 0.1685], ["Ga", 0.8333, 1.0, 0.1685], ["Ga", 0.6667, 0.1667, 0.1685], ["Ga", 0.8333, 0.5, 0.1685], ["Ga", 0.0, 0.8333, 0.1685], ["Ga", 1.0, 0.3333, 0.1685], ["N", 0.0, 0.5, 0.1823], ["N", 0.1667, 0.8333, 0.1823], ["N", 0.0, 0.0, 0.1823], ["N", 0.1667, 0.3333, 0.1823], ["N", 0.3333, 0.6667, 0.1823], ["N", 0.3333, 0.1667, 0.1823], ["N", 0.5, 0.5, 0.1823], ["N", 0.6667, 0.8333, 0.1823], ["N", 0.5, 0.0, 0.1823], ["N", 0.6667, 0.3333, 0.1823], ["N", 0.8333, 0.6667, 0.1823], ["N", 0.8333, 0.1667, 0.1823], ["Ga", 0.0, 0.5, 0.2247], ["Ga", 0.1667, 0.8333, 0.2247], ["Ga", 0.0, 0.0, 0.2247], ["Ga", 0.1667, 0.3333, 0.2247], ["Ga", 0.3333, 0.6667, 0.2247], ["Ga", 0.3333, 0.1667, 0.2247], ["Ga", 0.5, 0.5, 0.2247], ["Ga", 0.6667, 0.8333, 0.2247], ["Ga", 0.5, 0.0, 0.2247], ["Ga", 0.6667, 0.3333, 0.2247], ["Ga", 0.8333, 0.6667, 0.2247], ["Ga", 0.8333, 0.1667, 0.2247], ["N", 0.1667, 0.6667, 0.2385], ["N", 0.3333, 1.0, 0.2385], ["N", 0.1667, 0.1667, 0.2385], ["N", 0.3333, 0.5, 0.2385], ["N", 0.5, 0.8333, 0.2385], ["N", 0.5, 0.3333, 0.2385], ["N", 0.6667, 0.6667, 0.2385], ["N", 0.8333, 1.0, 0.2385], ["N", 0.6667, 0.1667, 0.2385], ["N", 0.8333, 0.5, 0.2385], ["N", 0.0, 0.8333, 0.2385], ["N", 1.0, 0.3333, 0.2385], ["H", 0.3333, 1.0, 0.2606], ["H", 0.1667, 0.1667, 0.2606], ["H", 0.3333, 0.5, 0.2606], ["H", 0.5, 0.8333, 0.2606], ["H", 0.6667, 0.6667, 0.2606], ["H", 0.6667, 0.1667, 0.2606], ["H", 0.8333, 0.5, 0.2606], ["H", 0.0, 0.8333, 0.2606], ["H", 1.0, 0.3333, 0.2606], ["O", 0.5159, 0.3817, 0.8062], ["O", 0.9852, 0.4967, 0.6455], ["O", 0.8834, 0.5753, 0.8484], ["O", 0.5993, 0.1284, 0.9181], ["O", 0.7536, 0.6408, 0.6502], ["B", 0.2514, 0.4377, 0.7784], ["O", 0.6334, 0.3801, 0.8593], ["O", 0.9886, 0.6274, 0.9187], ["O", 0.1933, 0.812, 0.6495], ["Ta", 0.7641, 0.8209, 0.8239], ["Ta", 0.7992, 0.5156, 0.9298], ["Ta", 0.3902, 0.8446, 0.6695], ["O", 0.6607, 0.8835, 0.9619], ["O", 0.466, 0.7663, 0.7645], ["B", 0.9282, 0.4728, 0.7309], ["O", 0.0383, 0.7021, 0.6905], ["Ta", 0.6854, 0.4918, 0.8263], ["B", 0.6147, 0.5566, 0.6605], ["B", 0.0063, 0.6031, 0.852], ["O", 0.1451, 0.3341, 0.6442], ["O", 0.4664, 0.1024, 0.8382], ["Ta", 0.6774, 0.029, 0.9386], ["O", 0.2713, 0.9529, 0.914], ["O", 0.1196, 0.4652, 0.9147], ["O", 0.1206, 0.4004, 0.7689], ["O", 0.0683, 0.5618, 0.7245], ["O", 0.7708, 0.3854, 0.8991], ["B", 0.9948, 0.293, 0.7621], ["O", 0.1675, 0.3255, 0.9635], ["Ta", 0.8469, 0.348, 0.6645], ["O", 0.8188, 0.8872, 0.8602], ["O", 0.3187, 0.3709, 0.7683], ["O", 0.9831, 0.0433, 0.6422], ["O", 0.2993, 0.7329, 0.9048], ["O", 0.0386, 0.1391, 0.863], ["B", 0.1261, 0.6722, 0.7063], ["O", 0.8643, 0.5149, 0.7505], ["O", 0.3127, 0.1483, 0.6446], ["O", 0.9912, 0.8136, 0.7643], ["O", 0.7116, 0.3873, 0.9599], ["O", 0.2306, 0.8995, 0.8643], ["O", 0.2189, 0.1212, 0.8389], ["B", 0.9029, 0.8308, 0.9475], ["O", 0.8446, 0.7103, 0.8052], ["Ta", 0.0351, 0.3196, 0.9396], ["B", 0.3719, 0.3199, 0.898], ["B", 0.8558, 0.2583, 0.7152], ["O", 0.9115, 0.3201, 0.7435], ["O", 0.5594, 0.6704, 0.7314], ["O", 0.8524, 0.1971, 0.6459], ["O", 0.9357, 0.164, 0.7734], ["O", 0.5789, 0.5553, 0.6895], ["Ta", 0.329, 0.7792, 0.8663], ["O", 0.1954, 0.1799, 0.6851], ["O", 0.6546, 0.5459, 0.9181], ["O", 0.1661, 0.9528, 0.7309], ["Ta", 0.8456, 0.8649, 0.6693], ["Ta", 0.9285, 0.0006, 0.8935], ["O", 0.5012, 0.9523, 0.868], ["O", 0.8345, 0.1799, 0.9587], ["O", 0.0054, 0.1639, 0.9179], ["O", 0.6771, 0.1932, 0.8658], ["B", 0.2782, 0.1315, 0.6721], ["O", 0.0593, 0.0537, 0.7589], ["O", 0.1301, 0.628, 0.8547], ["O", 0.8328, 0.3843, 0.7061], ["B", 0.5256, 0.5016, 0.9318], ["Ta", 0.4297, 0.2857, 0.77], ["B", 0.9782, 0.7923, 0.7934], ["Ta", 0.4257, 0.1028, 0.9318], ["O", 0.8756, 0.8417, 0.9192], ["O", 0.7724, 0.7646, 0.7045], ["O", 0.6371, 0.6297, 0.835], ["O", 0.3138, 0.0549, 0.6907], ["O", 0.5172, 0.5224, 0.9599], ["O", 0.9738, 0.9496, 0.963], ["O", 0.3747, 0.702, 0.6468], ["B", 0.2803, 0.0664, 0.7193], ["O", 0.5066, 0.4772, 0.6434], ["O", 0.2974, 0.6412, 0.9614], ["O", 0.8518, 0.6938, 0.9593], ["O", 0.3105, 0.5432, 0.7979], ["O", 0.7033, 0.851, 0.6455], ["O", 0.7703, 0.4381, 0.7964], ["B", 0.6378, 0.6623, 0.7087], ["O", 0.1588, 0.7826, 0.9617], ["O", 0.692, 0.3306, 0.6463], ["O", 0.6172, 0.3713, 0.7558], ["O", 0.8999, 0.9684, 0.7994], ["B", 0.5625, 0.7851, 0.7437], ["O", 0.2658, 0.7517, 0.702], ["Ta", 0.165, 0.6484, 0.9372], ["O", 0.7498, 0.9935, 0.9059], ["B", 0.1758, 0.1812, 0.8602], ["O", 0.0052, 0.8461, 0.6587], ["O", 0.5507, 0.9148, 0.6937], ["O", 0.6621, 0.9215, 0.737], ["B", 0.5504, 0.0845, 0.857], ["O", 0.493, 0.9981, 0.9603], ["O", 0.4262, 0.234, 0.9049], ["B", 0.7503, 0.4398, 0.7673], ["Ta", 0.042, 0.1914, 0.6704], ["O", 0.3318, 0.8404, 0.8165], ["O", 0.3683, 0.1655, 0.9628], ["O", 0.4108, 0.437, 0.9138], ["B", 0.9648, 0.0591, 0.7774], ["O", 0.008, 0.4736, 0.9612], ["O", 0.4747, 0.995, 0.6443], ["O", 0.6153, 0.8456, 0.8119], ["O", 0.095, 0.9763, 0.89], ["B", 0.6528, 0.992, 0.7137], ["B", 0.0736, 0.9406, 0.7517], ["B", 0.0799, 0.7862, 0.667], ["O", 0.3429, 0.1074, 0.7884], ["B", 0.194, 0.9429, 0.8898], ["O", 0.4016, 0.6846, 0.8463], ["B", 0.6942, 0.3187, 0.8753], ["Ta", 0.4188, 0.7385, 0.8049], ["O", 0.2755, 0.2861, 0.8768], ["Ta", 0.277, 0.0037, 0.8232], ["O", 0.3631, 0.1837, 0.7344], ["O", 0.9687, 0.2858, 0.6949], ["O", 0.7311, 0.1339, 0.711], ["O", 0.0941, 0.8551, 0.8104], ["O", 0.8996, 0.0232, 0.6921]]}, "definitions": "The barrier for holes is the channel's valence edge less the insulator's, and that for electrons is the insulator's conduction edge less the channel's. By our own rule, the glass's valence edge passes over one filled level for every 20 anions, which in oxides usually puts it 0.2 to 0.7 eV under the highest, and with nitrogen can put it further. Its conduction edge passes over up to as many empty levels that are spread over fewer than ten atoms.", "run_times": ["r²SCAN and HSE06 on the channel's crystal (4 atoms): 11 s on 16 vCPUs (Intel Xeon).", "melt, quench and vibrations of the glass with PET-MAD, 6 runs (116 atoms): 1,143 to 2,749 s each on 4 vCPUs (AMD EPYC, Intel Xeon).", "r²SCAN relaxation of the glass in the DFT code, 6 runs (116 atoms): 215 to 746 s each on 16 vCPUs (AMD EPYC, Intel Xeon).", "levels of the glass in the DFT code, once with HSE06 and twice with dielectric-dependent PBE0, 6 runs (116 atoms): 225 to 488 s each on 16 vCPUs (AMD EPYC, Intel Xeon).", "melt and quench of the insulator on the channel with PET-MAD, 10 runs (293 atoms): 819 to 2,374 s each on 16 vCPUs (AMD EPYC, Intel Xeon).", "r²SCAN relaxation of the stack in the DFT code, 10 runs (383 atoms): 414 to 1,333 s each on 16 vCPUs (AMD EPYC, Intel Xeon)."]}